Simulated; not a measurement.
{"formula": "HfZrAsP", "space_group": "P6_3mc", "property": "orbital make-up of the electronic states", "method": {"name": "r²SCAN, with Löwdin's projections of the states", "program": "our DFT code", "known_error": "In our tests on 61 crystals, our DFT code and VASP agreed within 0.05 eV on a centre and 1 point on a share nine times in ten, but another choice of orbitals often changes a share by 10 to 60% of itself, and typically moves a centre by 0.1 eV, or by 0.3 for an early metal's d and 0.7 for a metal's p."}, "notes": ["Our DFT code projects the states on free atoms' orbitals, made orthogonal by Löwdin's method, and our own script averages over energy, so counts and shares are approximate.", "A shell's centre is the mean energy of the middle 80% of its filled states, over all its element's atoms, and its marks are the means around their 10% and 90% points. Its count includes its share of the bonds, so a formally empty shell has one too.", "Energies are from the Fermi level, and states are counted down to −17 eV. A shell may have gaps between its marks, so its centre is a mean and needn't be a level. Weight in a distant band can pull a mark far out, and the centre too.", "Densities of states are of both spins, and are converged to about 5%, except beside narrow peaks and in dips. Those at the Fermi level are averaged over about 0.1 eV, so beside a steep edge they take in its tail.", "The rest of the states lies in shells that aren't named, such as most elements' outer s, or in no orbital, as between the atoms. Most metals' empty p shells aren't projected on, so their neighbours' counts and shares take in part of that weight.", "These states are calculated without spin–orbit coupling, which would split Hf 5d."], "structure": {"cell": {"a": 3.737, "c": 12.631}, "sites": [["Hf", "2b", "1/3", "2/3", 0], ["Zr", "2b", "1/3", "2/3", 0.2762], ["As", "2b", "1/3", "2/3", 0.6361], ["P", "2a", 0, 0, 0.3903]], "relaxed_in": "r²SCAN", "starting_structure": "a calculated one from the Open Quantum Materials Database"}, "values": {"filled_shells": {"Hf 5d": {"electrons_per_atom": 3.1, "centre_eV": null, "lower_mark_eV": null, "upper_mark_eV": -0.7}, "Zr 4d": {"electrons_per_atom": 3.1, "centre_eV": -3.13, "lower_mark_eV": null, "upper_mark_eV": -0.6}, "As 4s": {"electrons_per_atom": 1.5, "centre_eV": -11.46, "lower_mark_eV": -12.3, "upper_mark_eV": -9.9}, "As 4p": {"electrons_per_atom": 3.8, "centre_eV": -3.46, "lower_mark_eV": -5.4, "upper_mark_eV": -1.9}, "P 3p": {"electrons_per_atom": 3.7, "centre_eV": -4.41, "lower_mark_eV": -6.0, "upper_mark_eV": -2.9}}, "states_at_the_fermi_level_per_eV_per_atom": 0.25, "mean_states_per_eV_per_atom_in_ranges_from_the_fermi_level": {"−1.5 to 0 eV": 0.33, "−0.3 to 0 eV": 0.23, "0 to 0.3 eV": 0.26, "0 to 1.5 eV": 0.44}, "shares_at_the_fermi_level_percent": {"Zr 4d": 49, "Hf 5d": 39, "As 4p": 4, "P 3p": 3, "the rest": 5}, "states_at_the_fermi_level_per_eV_per_atom_of_its_element": {"Hf 5d": 0.39, "Zr 4d": 0.49, "As 4s": 0.005, "As 4p": 0.041, "P 3p": 0.03}}, "ground_state": {"method": "r²SCAN", "program": "our DFT code", "energy_above_hull_meV_per_atom": 0, "magnetic_order": "none"}, "notes_on_the_results": {"notes": ["Part of Hf 5d lies far down, among the s bands, which pull its lower mark down to −9.3 eV, and can pull its centre too, which comes out at −3.52 eV, so neither is given as a value.", "Part of Zr 4d lies far down, among the s bands, which pull its lower mark down to −8.2 eV, so that isn't given as a value.", "Within 1.5 eV of the Fermi level the density of states, per eV and atom and averaged over about 0.1 eV, is highest (0.85) at the upper end of that range. Within 1.5 eV of the Fermi level it is lowest (0.22) at −0.15 eV."]}, "run_times": {"this_property": ["Our DFT code, r²SCAN single point with density of states (8 atoms, 363 k-points, 2,400-point k-mesh for the density of states): 60 s on 4 vCPUs (AMD EPYC)."]}}